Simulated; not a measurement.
{"formula": "Ag3PO4", "space_group": "Pmn2_1", "property": "Raman spectrum", "method": {"name": "harmonic modes at Γ, from force constants, Born charges and Raman tensors by perturbation theory in r²SCAN, with Placzek's formula for a powder's areas at 532 nm and 300 K, off resonance", "program": "The DFT code, with our own scripts for the modes, their symmetries and their areas", "known_error": "In our tests on 40 insulators, half of 110 measured Raman lines were met within 1.4%, and nine in ten within 7%."}, "notes": ["Strongest means of largest area. Widths aren't calculated, and a narrow line may stand taller.", "Only a few kinds of bond are examined in naming a mode's motion, so it may also stretch others.", "Stability away from Γ wasn't calculated.", "The remaining notes are on the crystal's structure and ground state.", "r²SCAN puts Cu's and Ag's filled d levels too high, so such a compound's gap is typically 0.8 to 1.5 eV too narrow, and can close."], "caution": "Some of these results are doubtful; see the notes after them.", "structure": {"cell": {"a": 6.737, "b": 6.17, "c": 5.415}, "sites": [["Ag", "2a", 0, 0.1896, 0], ["Ag", "4b", 0.2128, 0.2924, 0.4663], ["P", "2a", 0, 0.7933, 0.4612], ["O", "2a", 0, 0.0129, 0.5976], ["O", "2a", 0, 0.8275, 0.179], ["O", "4b", 0.1872, 0.6629, 0.5385]], "relaxed_in": "r²SCAN", "starting_structure": "a calculated one from the Open Quantum Materials Database"}, "values": {"lines_allowed_by_symmetry": 45, "strongest_line_cm-1": null, "strongest_line_percent_of_area": null, "strongest_line_efficiency_1e-9_per_cm_per_sr": null, "total_efficiency_1e-9_per_cm_per_sr": null, "lines": [{"frequency_cm-1": 22, "symmetry": "A2", "area_percent_of_strongest": null, "kinetic_energy_and_motion": "Ag 85%"}, {"frequency_cm-1": 28, "symmetry": "B1", "area_percent_of_strongest": null, "kinetic_energy_and_motion": "Ag 90%"}, {"frequency_cm-1": 29, "symmetry": "A2", "area_percent_of_strongest": null, "kinetic_energy_and_motion": "Ag 85%"}, {"frequency_cm-1": 37, "symmetry": "B2", "area_percent_of_strongest": null, "kinetic_energy_and_motion": "Ag 88%"}, {"frequency_cm-1": 43, "symmetry": "A1", "area_percent_of_strongest": null, "kinetic_energy_and_motion": "Ag 92%"}, {"frequency_cm-1": 45, "symmetry": "A1", "area_percent_of_strongest": null, "kinetic_energy_and_motion": "Ag 87%"}, {"frequency_cm-1": 61, "symmetry": "B2", "area_percent_of_strongest": null, "kinetic_energy_and_motion": "Ag 99%"}, {"frequency_cm-1": 65, "symmetry": "A2", "area_percent_of_strongest": null, "kinetic_energy_and_motion": "Ag 97%"}, {"frequency_cm-1": 74, "symmetry": "B2", "area_percent_of_strongest": null, "kinetic_energy_and_motion": "Ag 82%"}, {"frequency_cm-1": 78, "symmetry": "B1", "area_percent_of_strongest": null, "kinetic_energy_and_motion": "Ag 90%"}, {"frequency_cm-1": 85, "symmetry": "A1", "area_percent_of_strongest": null, "kinetic_energy_and_motion": "Ag 95%"}, {"frequency_cm-1": 85, "symmetry": "B1", "area_percent_of_strongest": null, "kinetic_energy_and_motion": "Ag 98%"}, {"frequency_cm-1": 98, "symmetry": "A2", "area_percent_of_strongest": null, "kinetic_energy_and_motion": "Ag 98%"}, {"frequency_cm-1": 100, "symmetry": "A1", "area_percent_of_strongest": null, "kinetic_energy_and_motion": "Ag 82%"}, {"frequency_cm-1": 111, "symmetry": "B2", "area_percent_of_strongest": null, "kinetic_energy_and_motion": "Ag 95%"}, {"frequency_cm-1": 129, "symmetry": "B1", "area_percent_of_strongest": null, "kinetic_energy_and_motion": "O 61%, Ag 26%"}, {"frequency_cm-1": 134, "symmetry": "A2", "area_percent_of_strongest": null, "kinetic_energy_and_motion": "O 83%; turns PO₄ groups"}, {"frequency_cm-1": 141, "symmetry": "A1", "area_percent_of_strongest": null, "kinetic_energy_and_motion": "O 45%, Ag 40%, P 15%"}, {"frequency_cm-1": 152, "symmetry": "B2", "area_percent_of_strongest": null, "kinetic_energy_and_motion": "O 63%, P 21%, Ag 16%; shifts PO₄ groups"}, {"frequency_cm-1": 184, "symmetry": "B2", "area_percent_of_strongest": null, "kinetic_energy_and_motion": "O 54%, Ag 26%, P 20%; shifts PO₄ groups"}, {"frequency_cm-1": 199, "symmetry": "A1", "area_percent_of_strongest": null, "kinetic_energy_and_motion": "O 85%; turns PO₄ groups"}, {"frequency_cm-1": 221, "symmetry": "B1", "area_percent_of_strongest": null, "kinetic_energy_and_motion": "O 91%; turns PO₄ groups"}, {"frequency_cm-1": 228, "symmetry": "A2", "area_percent_of_strongest": null, "kinetic_energy_and_motion": "O 76%, P 20%; stretches Ag–O"}, {"frequency_cm-1": 233, "symmetry": "A1", "area_percent_of_strongest": null, "kinetic_energy_and_motion": "O 60%, P 20%, Ag 20%; shifts PO₄ groups"}, {"frequency_cm-1": 246, "symmetry": "B2", "area_percent_of_strongest": null, "kinetic_energy_and_motion": "O 77%, Ag 17%; turns PO₄ groups"}, {"frequency_cm-1": 248, "symmetry": "A2", "area_percent_of_strongest": null, "kinetic_energy_and_motion": "O 78%, Ag 15%; turns PO₄ groups"}, {"frequency_cm-1": 269, "symmetry": "B1", "area_percent_of_strongest": null, "kinetic_energy_and_motion": "O 84%; turns PO₄ groups"}, {"frequency_cm-1": 412, "symmetry": "A1", "area_percent_of_strongest": null, "kinetic_energy_and_motion": "O 98%; bends PO₄ groups"}, {"frequency_cm-1": 412, "symmetry": "A2", "area_percent_of_strongest": null, "kinetic_energy_and_motion": "O 99%; bends PO₄ groups"}, {"frequency_cm-1": 424, "symmetry": "B1", "area_percent_of_strongest": null, "kinetic_energy_and_motion": "O 98%; bends PO₄ groups"}, {"frequency_cm-1": 431, "symmetry": "B2", "area_percent_of_strongest": null, "kinetic_energy_and_motion": "O 99%; bends PO₄ groups"}, {"frequency_cm-1": 527, "symmetry": "A1", "area_percent_of_strongest": null, "kinetic_energy_and_motion": "O 73%, P 26%; bends PO₄ groups"}, {"frequency_cm-1": 530, "symmetry": "B2", "area_percent_of_strongest": null, "kinetic_energy_and_motion": "O 74%, P 26%; bends PO₄ groups"}, {"frequency_cm-1": 533, "symmetry": "B1", "area_percent_of_strongest": null, "kinetic_energy_and_motion": "O 74%, P 26%; bends PO₄ groups"}, {"frequency_cm-1": 542, "symmetry": "A2", "area_percent_of_strongest": null, "kinetic_energy_and_motion": "O 78%, P 22%; bends PO₄ groups"}, {"frequency_cm-1": 549, "symmetry": "B2", "area_percent_of_strongest": null, "kinetic_energy_and_motion": "O 75%, P 24%; bends PO₄ groups"}, {"frequency_cm-1": 553, "symmetry": "A1", "area_percent_of_strongest": null, "kinetic_energy_and_motion": "O 78%, P 22%; bends PO₄ groups"}, {"frequency_cm-1": 916, "symmetry": "B2", "area_percent_of_strongest": null, "kinetic_energy_and_motion": "O 99%; stretches P–O symmetrically"}, {"frequency_cm-1": 920, "symmetry": "A1", "area_percent_of_strongest": null, "kinetic_energy_and_motion": "O 99%; stretches P–O symmetrically"}, {"frequency_cm-1": 941, "symmetry": "B1", "area_percent_of_strongest": null, "kinetic_energy_and_motion": "O 57%, P 43%; stretches P–O antisymmetrically"}, {"frequency_cm-1": 969, "symmetry": "A2", "area_percent_of_strongest": null, "kinetic_energy_and_motion": "O 57%, P 43%; stretches P–O antisymmetrically"}, {"frequency_cm-1": 973, "symmetry": "A1", "area_percent_of_strongest": null, "kinetic_energy_and_motion": "O 59%, P 41%; stretches P–O antisymmetrically"}, {"frequency_cm-1": 981, "symmetry": "A1", "area_percent_of_strongest": null, "kinetic_energy_and_motion": "O 58%, P 42%; stretches P–O antisymmetrically"}, {"frequency_cm-1": 984, "symmetry": "B2", "area_percent_of_strongest": null, "kinetic_energy_and_motion": "O 59%, P 41%; stretches P–O antisymmetrically"}, {"frequency_cm-1": 1002, "symmetry": "B2", "area_percent_of_strongest": null, "kinetic_energy_and_motion": "O 58%, P 42%; stretches P–O antisymmetrically"}], "optical_modes_by_where_symmetry_allows_them": {"Raman": "10A2", "Raman and infrared": "13A1 + 9B1 + 13B2"}, "mean_electronic_permittivity": 4.03}, "ground_state": {"method": "r²SCAN", "program": "dft", "energy_above_hull_meV_per_atom": 24, "magnetic_order": "none"}, "notes_on_the_results": {"notes": ["In r²SCAN the least direct gap is only 0.70 eV, just under our limit of 0.7 eV, below which a response of third order depends strongly on the gap, and may not be converged. So the lines' areas are unsettled, and nothing that rests on them counts as a value.", "Its lines under 50 cm⁻¹ aren't counted among the strongest, in the shares or in the efficiencies. They lie close to the laser's own line, and their areas go nearly as the inverse square of an unsure frequency. As calculated, and in percent of the strongest line above 50 cm⁻¹, those areas are 15 at 22, 6 at 28, 16 at 29, 15 at 37, 13 at 43 and 26 at 45 cm⁻¹.", "By the unsettled areas, the line of largest area above 50 cm⁻¹, at 920 cm⁻¹ and of symmetry A1, has an efficiency of 316 × 10⁻⁹ per cm and steradian, and 55% of the area of all the transverse lines above 50 cm⁻¹. Together, they have 581 × 10⁻⁹ per cm and steradian.", "In the vibration at 920 cm⁻¹, with the largest move of an atom taken as 0.1 Å, the first-order changes of length include +0.07 to +0.11 Å for P–O (1.54 to 1.55 Å long) and −0.06 to −0.04 Å for Ag–O (2.31 to 2.44 Å long, and changing most at 2.44).", "For the three strongest lines above 50 cm⁻¹ by the unsettled areas, the sites with at least 15% of the kinetic energy are: O3 (59%), O2 (22%) and O1 (18%) in the A1 line at 920 cm⁻¹; O3 (32%), O1 (27%), P (20%) and Ag2 (19%) in the A1 line at 233 cm⁻¹; O1 (39%) in the B1 line at 129 cm⁻¹. An element's sites are numbered in the structure's order.", "With a least direct gap of only 0.70 eV in r²SCAN, the Raman strengths are rough, and in our test a gap of 1.2 eV gave ZnO the wrong strongest line. They grow fast as a gap narrows, so any error in the gap shows in them, and a laser of 2.33 eV that is near the real gap, or above it, gives other strengths, by resonance.", "Polar modes are given at their transverse frequencies, with only the Raman area that is scattered within about 15 cm⁻¹ of those. Their longitudinal and oblique waves scatter at other frequencies, up to 1049 cm⁻¹, and are left out of the lines, the total and the shares.", "The remaining notes are on the crystal's structure and ground state.", "The crystal lies 24 meV per atom above another structure of this formula, one built by analogy with a form of Ag₃VO₄, in space group C2/c.", "Another structure of this formula, a measured one (COD 1007043) in space group P-43n, lies 12 meV per atom below the crystal."]}, "run_times": {"this_property": ["r²SCAN DFPT Γ-point phonons, permittivity and Born charges with their ground state (16 atoms, 160 k-points, further k-points of its own for the field's response): 4.0 min on 16 vCPUs (Intel Xeon).", "r²SCAN DFPT Raman tensors and χ⁽²⁾ with their ground state (16 atoms, 80 k-points, 504-point k-mesh for the density and further k-points of its own for the field's response): 25 min on 16 vCPUs (Intel Xeon).", "Together these used 7.6 vCPU-hours."]}}